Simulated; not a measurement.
{"formula": "KLiMgCl4", "space_group": "P2_1/m", "property": "effective masses", "method": {"name": "r²SCAN+rVV10 without spin–orbit coupling or phonons, as the bare bands' conductivity masses, averaged over each edge's carriers at 300 K", "program": "The DFT code and BoltzTraP2 26.3.1", "known_error": "In our tests against HSE06 with spin–orbit coupling, r²SCAN's mean masses were 8% off for the electrons of 12 semiconductors and 13% off for the holes of nine, which were mostly too light."}, "notes": ["A carrier's mass is the harmonic mean over directions.", "The distance to the next band is the least at one k-point, among the states within 0.1 eV of the edge.", "Coordinates of k are in the reciprocal axes of the conventional cell.", "The remaining notes are on the crystal's structure and ground state.", "The gap of a halide in r²SCAN+rVV10 is typically 25 to 35% too narrow, by our tests."], "structure": {"cell": {"a": 6.221, "b": 6.969, "c": 8.105, "beta": 101.42}, "sites": [["K", "2e", 0.2183, 0.25, 0.0719], ["Li", "2e", 0.3047, 0.25, 0.6603], ["Mg", "2e", 0.7997, 0.25, 0.6456], ["Cl", "2e", 0.4866, 0.25, 0.4332], ["Cl", "2e", 0.6214, 0.25, 0.8802], ["Cl", "4f", 0.0619, 0.0056, 0.7212]], "relaxed_in": "r²SCAN+rVV10", "starting_structure": "a calculated one from the Alexandria database"}, "values": {"electron_mass_mₑ": 0.45, "electron_masses_by_direction_mₑ": {"along [101]": 0.44, "along b": 0.45, "at 15° from [10−1]": 0.46}, "electron_density_of_states_mass_mₑ": 0.44, "effective_density_of_conduction_states_at_300_K_per_cm3": 7.4e+18, "conduction_bottom_at": "Γ", "distance_to_the_next_conduction_band_eV": 1.19, "hole_mass_mₑ": 1.9, "hole_masses_by_direction_mₑ": {"along b": 0.74, "at 4° from a": 5.2, "at 4° from the normal to the ab plane": 42}, "hole_density_of_states_mass_mₑ": 3.7, "effective_density_of_valence_states_at_300_K_per_cm3": 1.8e+20, "valence_top_at": "zone-boundary point k = (0, 0, 0.5)", "distance_to_the_next_valence_band_eV": 0.11}, "ground_state": {"method": "r²SCAN+rVV10", "program": "dft", "energy_above_hull_meV_per_atom": 99, "magnetic_order": "none"}, "run_times": {"this_property": ["r²SCAN+rVV10 single point with band energies, 5 runs (14 atoms, 30 k-points): from 4 s (bands at 53 k-points) to 45 s (bands at 320 k-points) on 16 vCPUs, summing to 1.8 min.", "BoltzTraP2, band interpolation and Boltzmann transport (14 atoms, 6 bands, 480 irreducible k-points): 5 s on 4 vCPUs (AMD EPYC).", "Together these used 29 vCPU-minutes."]}}